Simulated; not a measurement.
{"formula": "C10H14B2CdCl4N2O4", "space_group": "P-1", "property": "band gap", "method": {"name": "HSE06, without phonons or spin–orbit coupling, but for the values that name the coupling", "program": "dft", "known_error": "In our tests on crystals other than halides to which it gave 4 to 6 eV, HSE06 missed 14 measured band gaps by 0.4 eV on average, nearly always too narrow, and 28 edges of absorption by as much, either way."}, "notes": ["HSE06's band edges were sought on its k-mesh, at points where the ground state's bands lie at or near their edges, and where its own levels pointed to a narrower gap. So a place that symmetry doesn't fix is usually taken from those bands, and is only rough.", "Coordinates of k are in the reciprocal axes of the conventional cell."], "values": {"band_gap_eV": 4.12, "gap_type": "direct", "valence_top_at": "near k = (0.1, 0.26, −0.44)", "conduction_bottom_at": "near k = (0.1, 0.26, −0.44)", "least_direct_gap_eV": 4.12, "band_gap_with_spin_orbit_eV": 4.12}, "structure": {"cell": {"a": 6.87, "b": 9.03, "c": 14.359, "alpha": 95.25, "beta": 103.66, "gamma": 108.29}, "sites": [["N", "2i", 0.1595, 0.4791, 0.2226], ["N", "2i", 0.2757, 0.4138, 0.8654], ["H", "2i", 0.1098, 0.2394, 0.1956], ["H", "2i", 0.1175, 0.2147, 0.3695], ["H", "2i", 0.1625, 0.4913, 0.1518], ["H", "2i", 0.1737, 0.4562, 0.4855], ["H", "2i", 0.2186, 0.7186, 0.2506], ["H", "2i", 0.2166, 0.1749, 0.8343], ["H", "2i", 0.2559, 0.0732, 0.5053], ["H", "2i", 0.2461, 0.921, 0.3627], ["H", "2i", 0.2505, 0.3997, 0.9322], ["H", "2i", 0.2785, 0.8399, 0.5935], ["H", "2i", 0.2815, -0.0036, 0.735], ["H", "2i", 0.3458, 0.6551, 0.8986], ["H", "2i", 0.369, 0.4596, 0.6188], ["H", "2i", 0.4133, 0.6974, 0.7365], ["Cd", "2i", 0.2462, 0.9354, 0.0534], ["B", "2i", 0.245, 0.7637, 0.4561], ["B", "2i", 0.2653, 0.1468, 0.64], ["C", "2i", 0.1326, 0.3382, 0.2505], ["C", "2i", 0.1392, 0.3279, 0.3465], ["C", "2i", 0.1726, 0.4637, 0.4106], ["C", "2i", 0.1962, 0.613, 0.2835], ["C", "2i", 0.204, 0.611, 0.3807], ["C", "2i", 0.2565, 0.2838, 0.8055], ["C", "2i", 0.2863, 0.2949, 0.7138], ["C", "2i", 0.3319, 0.5597, 0.8434], ["C", "2i", 0.3407, 0.4462, 0.6891], ["C", "2i", 0.3657, 0.5793, 0.7537], ["O", "2i", 0.2556, 0.9076, 0.4309], ["O", "2i", 0.2568, 0.0035, 0.6659], ["O", "2i", 0.2598, 0.1671, 0.5471], ["O", "2i", 0.2644, 0.7448, 0.5499], ["Cl", "2i", 0.1732, 0.2027, 0.0272], ["Cl", "2i", 0.2261, 0.9929, 0.2317], ["Cl", "2i", 0.2633, 0.6557, 0.0589], ["Cl", "2i", 0.3317, 0.9323, 0.8789]], "relaxed_in": "r²SCAN+rVV10", "starting_structure": "a measured one from the Crystallography Open Database"}, "ground_state": {"method": "r²SCAN+rVV10", "program": "dft", "energy_above_hull_meV_per_atom": 184, "band_gap_eV": 3.18, "magnetic_order": "none"}, "notes_on_the_results": {"notes": ["The conduction bands are as low at the zone-boundary point k = (0, 0.5, −0.5), to within 0.01 eV.", "Spin–orbit coupling doesn't change the gap in r²SCAN on this structure, and so is taken not to change HSE06's."]}, "run_times": {"this_property": ["HSE06 single point with band energies (74 atoms, 8 k-points, bands at 6 k-points): 87 s on 32 vCPUs (Intel Xeon).", "r²SCAN single point, 2 runs (74 atoms): 9 s (12 k-points) and 82 s (60 k-points) on 16 vCPUs (AMD EPYC).", "r²SCAN single point with band energies, 3 runs (74 atoms, 12 k-points): from 17 s (bands at 15 k-points) to 50 s (bands at 52 k-points) on 16 vCPUs (Intel Xeon), summing to 1.9 min.", "r²SCAN+SOC single point with band energies (74 atoms, 12 k-points, with a search for the band edges over many further k-points): 40 s on 16 vCPUs (AMD EPYC).", "Together these used 1.9 vCPU-hours.", "Of these, the runs added for a study of the band edges with spin–orbit coupling (methods run: r²SCAN, r²SCAN+SOC) used 66 vCPU-minutes.", "A calculation may also rest on runs that weren't added for it."]}}